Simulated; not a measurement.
{"formula": "La3AuSnS7", "space_group": "P6_3", "property": "Mössbauer parameters", "of": {"nucleus": "197Au"}, "method": {"name": "r²SCAN", "program": "dft", "known_error": "Those of linear gold(I) were 11 to 38% too small, and those of square-planar gold(III) up to 1.9 mm/s off, most of all where the measured one is near zero."}, "notes": ["Spin–orbit coupling is left out, which can move the gradients at and beside Au and Sn. In our tests it moved some heavy elements' by next to nothing, and Bi's in Bi₂Se₃ by over half.", "The remaining notes are on the crystal's structure and ground state.", "The gap in r²SCAN is typically 20 to 30% too narrow, by our tests."], "values": {"sites": {"Au": {"isomer_shift_mm_per_s": null, "quadrupole_splitting_mm_per_s": 4.11, "Vzz_1e21_V_per_m2": 38.7, "asymmetry": 0, "Vzz_axis": "along c"}}}, "structure": {"cell": {"a": 10.453, "c": 6.091}, "sites": [["La", "6c", 0.1312, 0.3579, 0], ["Au", "2a", 0, 0, 0.0366], ["Sn", "2b", "1/3", "2/3", 0.4216], ["S", "2b", "1/3", "2/3", 0.8089], ["S", "6c", 0.0947, 0.5776, 0.2548], ["S", "6c", 0.0996, 0.2656, 0.523]], "relaxed_in": "r²SCAN", "starting_structure": "a guess, made by putting other elements into another crystal's structure, and relaxing or resizing it with learned potentials"}, "ground_state": {"method": "r²SCAN", "program": "dft", "energy_above_hull_meV_per_atom": 0, "magnetic_order": "none"}, "notes_on_the_results": {"notes": ["The parameters are for atoms at rest. Velocities are for the γ ray of 77.3 keV. The splitting has the sign of eQVzz, for the ground level's tabulated quadrupole moment Q of +547 mb (Stone, IAEA, INDC(NDS)-0833, 2021).", "At Au the isomer shift comes out as +0.26 mm/s.", "By Löwdin's projections in the DFT code, Au's d orbitals hold 9.65 electrons, and dxy + dx²−y² − (dxz + dyz)/2 − dz² is −0.11, with z along the axis of Vzz. These counts move charge from anions to cations, so they compare only between sites with like neighbours, and to about 0.03 electron. A positive imbalance makes Vzz more positive, but uneven p orbitals, which aren't counted, often outweigh it.", "The isomer shift is against a source in Pt, from the density at the nucleus by a straight line that is fitted to the measured shifts of 12 sites. It misses those by nearly a fifth of their range, so the shift isn't given as a value."]}, "run_times": {"this_property": ["r²SCAN single point with electric field gradients (24 atoms, 96 k-points): 38 s on 4 vCPUs (Intel Xeon).", "r²SCAN single point (24 atoms, 96 k-points): 25 s on 16 vCPUs (AMD EPYC).", "Together these used 9.2 vCPU-minutes."]}}